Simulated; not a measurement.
{"formula": "Pr3ReO8", "space_group": "P2_1/c", "property": "effective masses", "method": {"name": "r²SCAN without spin–orbit coupling or phonons, as the bare bands' conductivity masses, averaged over each edge's carriers at 300 K", "program": "Our DFT code and BoltzTraP2 26.3.1"}, "notes": ["A carrier's mass is the harmonic mean over directions.", "The distance to the next band is the least at one k-point, among the states within 0.1 eV of the edge.", "Spin–orbit coupling on its heavy atoms can change the masses markedly.", "Real 4f levels, which are left out, can lie within the gap, and then take the place of a band edge.", "Coordinates of k are in the reciprocal axes of the conventional cell.", "The remaining notes are on the crystal's structure and ground state.", "Pr is calculated as trivalent, with its 4f electrons held in the core, so their moment and levels are left out. Its PAW file is pslibrary's, regenerated with an added f projector that was set by agreement with VASP.", "Pr's filled 4f level can really lie above the anions' bands, and narrow the gap greatly.", "The gap in r²SCAN is usually too narrow, unless a real 4f level lies inside it.", "The ground state's values with spin–orbit coupling are our DFT code's without it, plus the changes that VASP finds in r²SCAN, since our DFT code can't add it with our PAW files that hold 4f electrons in the core."], "caution": "Some of these results are doubtful; see the notes after them.", "values": {"electron_mass_mₑ": 3.1, "electron_masses_by_direction_mₑ": {"at 26° from [101]": 1.8, "along b": 2.7, "at 13° from [10−1]": 21}, "electron_density_of_states_mass_mₑ": 3.5, "effective_density_of_conduction_states_at_300_K_per_cm3": 1.6e+20, "conduction_bottom_at": "zone-boundary point k = (0.5, 0, 0)", "distance_to_the_next_conduction_band_eV": 0.0, "hole_mass_mₑ": 8.1, "hole_masses_by_direction_mₑ": {"along c": 6.1, "normal to the bc plane": 9.6, "along b": 9.8}, "hole_density_of_states_mass_mₑ": 8.3, "effective_density_of_valence_states_at_300_K_per_cm3": 6e+20, "valence_top_at": "Γ", "distance_to_the_next_valence_band_eV": 0.0}, "structure": {"cell": {"a": 7.51, "b": 6.207, "c": 15.036, "beta": 110.52}, "sites": [["Pr", "4e", 0.0987, 0.2394, 0.2003], ["Pr", "4e", 0.1614, 0.2041, 0.4467], ["Pr", "4e", 0.3968, 0.6886, 0.334], ["Re", "4e", 0.3205, 0.7449, 0.091], ["O", "4e", 0.0976, 0.701, 0.9849], ["O", "4e", 0.1456, 0.0279, 0.8391], ["O", "4e", 0.1719, 0.658, 0.1676], ["O", "4e", 0.1834, 0.5279, 0.8269], ["O", "4e", 0.2536, 0.0376, 0.0954], ["O", "4e", 0.373, 0.0456, 0.5907], ["O", "4e", 0.4714, 0.7014, 0.5226], ["O", "4e", 0.476, 0.2056, 0.7926]], "relaxed_in": "r²SCAN", "starting_structure": "a measured one from the Crystallography Open Database"}, "ground_state": {"method": "r²SCAN", "program": "our DFT code", "energy_above_hull_meV_per_atom": 0, "magnetic_order_without_4f_moments": "none"}, "notes_on_the_results": {"notes": ["The remaining notes are on the crystal's structure and ground state.", "Learned potentials relaxed some other structures of this formula and put them higher, and DFT didn't calculate them, so one may still be lower."], "on_the_method": {"known_error": "We have no test on bands as narrow as its electrons' and holes', whose masses depend strongly on the functional, and whose real carriers often hop as small polarons."}}, "run_times": {"this_property": ["Our DFT code, r²SCAN single point with band energies, 7 runs (48 atoms, 18 k-points): from 11 s (bands at 1 k-point) to 2.3 min (bands at 320 k-points) on 16 vCPUs (AMD EPYC), summing to 8.1 min.", "BoltzTraP2, band interpolation and Boltzmann transport (48 atoms, 22 bands, 527 irreducible k-points): 34 s on 4 vCPUs (AMD EPYC).", "Together these used 2.2 vCPU-hours."]}}